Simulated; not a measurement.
{"formula": "Mn2Pt4Zn3", "space_group": "C2/m", "property": "orbital make-up of the electronic states", "method": {"name": "r²SCAN, with Löwdin's projections of the states", "program": "our DFT code", "known_error": "In our tests on 61 crystals, our DFT code and VASP agreed within 0.05 eV on a centre and 1 point on a share nine times in ten, but another choice of orbitals often changes a share by 10 to 60% of itself, and typically moves a centre by 0.1 eV, or by 0.3 for an early metal's d and 0.7 for a metal's p."}, "notes": ["Our DFT code projects the states on free atoms' orbitals, made orthogonal by Löwdin's method, and our own script averages over energy, so counts and shares are approximate.", "A shell's centre is the mean energy of the middle 80% of its filled states, over all its element's atoms, and its marks are the means around their 10% and 90% points. Its count includes its share of the bonds, so a formally empty shell has one too.", "In our tests against measurement (in arXiv:1505.05245 and arXiv:2007.11150), r²SCAN put the d states of Zn and Cd 1.6 to 3.2 eV too high.", "Energies are from the Fermi level, and states are counted down to −12 eV, or −17 for Zn 3d. A shell may have gaps between its marks, so its centre is a mean and needn't be a level. Weight in a distant band can pull a mark far out, and the centre too.", "Densities of states are of both spins, and are converged to about 5%, except beside narrow peaks and in dips. Those at the Fermi level are averaged over about 0.1 eV, so beside a steep edge they take in its tail.", "These states are calculated without spin–orbit coupling, which would split Pt 5d.", "The remaining notes are on the crystal's structure and ground state.", "r²SCAN can give a metal moments that are too large, or that the real one lacks, and can choose the wrong order."], "caution": "Some of these results are doubtful; see the notes after them.", "structure": {"cell": {"a": 8.227, "b": 3.971, "c": 8.198, "beta": 103.72}, "sites": [["Mn", "4i", 0.3252, 0, 0.7789], ["Pt", "4i", 0.0148, 0, 0.331], ["Pt", "4i", 0.336, 0, 0.1118], ["Zn", "2a", 0, 0, 0], ["Zn", "4i", 0.3422, 0, 0.4454]], "relaxed_in": "r²SCAN", "starting_structure": "a calculated one from the Alexandria database"}, "values": {"filled_shells": {"Mn 3d": {"electrons_per_atom": 5.5, "centre_eV": -3.29, "lower_mark_eV": -5.3, "upper_mark_eV": -1.4}, "Pt 5d": {"electrons_per_atom": 9.2, "centre_eV": -3.53, "lower_mark_eV": -5.9, "upper_mark_eV": -1.5}, "Zn 3d": {"electrons_per_atom": 10.0, "centre_eV": -7.52, "lower_mark_eV": -7.9, "upper_mark_eV": -6.6}}, "states_at_the_fermi_level_per_eV_per_atom": 0.28, "mean_states_per_eV_per_atom_in_ranges_from_the_fermi_level": {"−1.5 to 0 eV": 0.5, "−0.3 to 0 eV": 0.28, "0 to 0.3 eV": 0.28, "0 to 1.5 eV": 0.34}, "shares_at_the_fermi_level_percent": {"Pt 5d": 29, "Mn 3d": 17, "Zn 3d": 1, "the rest": 53}, "states_at_the_fermi_level_per_eV_per_atom_of_its_element": {"Mn 3d": 0.22, "Pt 5d": 0.18, "Zn 3d": 0.009}}, "ground_state": {"method": "r²SCAN", "program": "our DFT code", "energy_above_hull_meV_per_atom": 50, "magnetic_order": "antiferromagnetic"}, "notes_on_the_results": {"notes": ["Within 1.5 eV of the Fermi level the density of states, per eV and atom and averaged over about 0.1 eV, is highest (0.99) at the lower end of that range. Within 1.5 eV of the Fermi level it is lowest (0.27) at −0.20 eV.", "The rest of the states lies in shells that aren't named, such as most elements' outer s, or in no orbital, as between the atoms. At the Fermi level it is so large that the named shells are a poor description. Most metals' empty p shells aren't projected on, so their neighbours' counts and shares take in part of that weight."]}, "run_times": {"this_property": ["Our DFT code, r²SCAN single point with density of states (18 atoms, 405 k-points, 2,601-point k-mesh for the density of states, spin-polarised): 3.5 min on 16 vCPUs (AMD EPYC)."]}}